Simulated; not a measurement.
{"molecule": "AsOF", "what": "The cross section and rate for the ionisation of fluorooxoarsenic by electrons, with its polarisability, in the gas", "formula": "AsFO", "about": "Each species is calculated as one molecule in vacuum, in its lowest form found. Molecules are chosen to fill series, and some have never been made.", "series": ["The ions of MOF, in the gas", "The ions of As(O)X, in the gas", "The ions of AsOₙF, in the gas", "The ions of AsOFₙ, in the gas"], "method": {"structure": "The lowest form found of the neutral, a singlet, from starts that the learned potential OrbMol-v2 proposed. It was relaxed in ωB97X-D3(BJ), in PySCF.", "cross_section": "The binary-encounter-Bethe (BEB) model of Kim and Rudd (Phys. Rev. A 50, 3954), a formula with no fitted constant, on the binding and kinetic energies of Hartree–Fock orbitals from PySCF 2.15.1. Those are in def2-TZVP. The level with the largest share (80%) of the orbital that ωB97X-D3(BJ)'s ion lacks is moved to ωB97M-V's vertical ionisation energy, as is any that lies above that, and the others keep Hartree–Fock's energies, which are often too deep. The rates depend strongly on those levels, so they're rougher than the peak. It's the total over all the ions that a collision gives, but leaves out excitation followed by autoionisation. Orbitals of like energies are listed together. Atoms beyond Ne have that basis uncontracted, and SBKJC core potentials, after Huo and Kim (Chem. Phys. Lett. 319, 576). Ionisation from those cores is left out.", "on_G₀W₀'s_levels": "The same sum, on ωB97X-D3(BJ)'s orbitals in that basis, with their binding energies from PySCF's G₀W₀ (density-fitted, by analytic continuation), and with no level moved. Each estimates a band of the photoelectron spectrum, without spin–orbit coupling, though beyond about 20 eV a real band often breaks up into satellites. Levels that DFT puts deeper than 40 eV only keep DFT's energies, and are marked so. A level's make-up is Löwdin's, in the free atoms' orbitals.", "dipole_and_polarisability": "ωB97M-V without its VV10 term, in PySCF, with all electrons in x2c-TZVPPall and diffuse functions. The polarisability is the electronic part alone, from the dipole in small static fields."}, "checks_against_measurements": ["On 13 measured peak cross sections of main-group molecules (etchants, CO2 and halides of Si, Ga, Ge and Sn), BEB on Hartree–Fock's levels is off by a mean of 1.54 Å² (20.6%), and it misses the limits that were set beforehand (20% in values, 50% in their differences, and 85% of those with the right sign). Its mean signed error is -9.8%, and its largest is 3.71 Å². Its differences between related molecules are 38% off, and 10 of the 11 that are clearly not zero have the right sign. On those 13, BEB on G₀W₀'s levels is off by 22.7%, and misses the limits too. On 7 more (alcohols, oxides of nitrogen and C2H2), which are too few to judge, the two are off by 12.5% and 20.6%, or 16.1% and 19.5% with a rough value for SiMe4.", "The rates, and the cross sections away from the peak, aren't checked.", "On 240 measured photoelectron bands up to 20 eV, of 50 small closed-shell molecules with no metal (matched in order), G₀W₀ is off by a mean of 0.24 eV (1.6%) and at most 1.0 eV, which passes the limit of 3% that was set beforehand. On 58 measured first bands of closed shells, many with heavy atoms, G₀W₀ is off by a mean of 0.15 eV (1.3%) and at most 0.5 eV, which passes the limit of 3% that was set beforehand. Radicals' aren't checked.", "On 16 measured polarisabilities (of hydrides, halides, three metallocenes and OsO4), ωB97M-V is off by a mean of 0.31 Å³ (3.6%), which passes the limit of 6% that was set beforehand, as do its trends. It had no case like this one, so this counts as unchecked."], "vertical_ionisation_energy_eV": {"ωB97M-V": 11.62, "PBE0-D3(BJ)": 11.55, "r²SCAN-D4": 11.53, "B2GP-PLYP-D3(BJ)": 11.86, "CCSD(T)": 11.81}, "Hartree–Fock_orbitals_[binding_eV,kinetic_eV,electrons]": [[12.8, 48.7, 2, "moved to the ionisation energy"], [13.4, 48.3, 2], [14.2, 55.9, 2], [17.5, 60.2, 2], [18.1, 78.0, 4], [22.1, 50.6, 2], [35.7, 69.9, 2], [43.1, 101.7, 2], [559.9, 794.7, 2], [715.5, 1013.4, 2]], "BEB_cross_section_Å²": {"12 eV": 0.0262, "15 eV": 0.359, "20 eV": 1.26, "30 eV": 2.93, "50 eV": 4.56, "70 eV": 5.13, "100 eV": 5.27, "200 eV": 4.53, "500 eV": 2.84, "1000 eV": 1.76}, "its_peak": {"eV": 94, "Å²": 5.28}, "BEB_rate_coefficient_for_Maxwellian_electrons_m³_per_s": {"kT = 2 eV": {"value": 4.9e-17, "with_the_methods'_highest_and_lowest_ionisation_energies": [4.4e-17, 5.1e-17]}, "kT = 3 eV": {"value": 5.4e-16, "with_the_methods'_highest_and_lowest_ionisation_energies": [5.1e-16, 5.5e-16]}, "kT = 5 eV": {"value": 4.5e-15, "with_the_methods'_highest_and_lowest_ionisation_energies": [4.3e-15, 4.5e-15]}, "kT = 10 eV": {"value": 2.8e-14, "with_the_methods'_highest_and_lowest_ionisation_energies": [2.8e-14, 2.9e-14]}}, "on_G₀W₀'s_levels": {"G₀W₀_levels_[binding_eV,kinetic_eV,electrons,make-up]": [[11.8, 58.0, 2, "63% O 2p"], [12.8, 56.2, 4, "64% O 2p"], [15.8, 74.1, 4, "80% F 2p"], [15.9, 61.8, 2, "47% F 2p, 24% O 2p"], [20.0, 47.6, 2, "41% As 4s, 30% F 2p"], [30.3, 69.7, 2, "71% O 2s"], [36.8, 101.0, 2, "87% F 2s"], [523.4, 793.9, 2, "100% O 1s", "DFT's"], [673.8, 1012.9, 2, "100% F 1s", "DFT's"]], "BEB_cross_section_Å²": {"12 eV": 0.0122, "15 eV": 0.424, "20 eV": 1.54, "30 eV": 3.4, "50 eV": 5.18, "70 eV": 5.78, "100 eV": 5.9, "200 eV": 5.04, "500 eV": 3.14, "1000 eV": 1.95}, "its_peak": {"eV": 92, "Å²": 5.92}, "BEB_rate_coefficient_for_Maxwellian_electrons_m³_per_s": {"kT = 2 eV": 5.7e-17, "kT = 3 eV": 6.4e-16, "kT = 5 eV": 5.3e-15, "kT = 10 eV": 3.3e-14}, "agreement": "Its first level, at 11.79 eV, is 1% above ωB97M-V's vertical ionisation energy. Its peak is 12% above that on Hartree–Fock's levels, and its rate at kT = 3 eV is 20% above theirs."}, "in_ωB97M-V": {"dipole_moment_D": 3.15, "mean_polarisability_Å³": 4.49}, "atoms_in_ωB97X-D3(BJ)_Å": "As 0.000 0.000 0.000; O 0.110 -1.590 0.004; F 1.465 0.576 0.752", "run_times": ["ωB97X-D3(BJ) relaxations of a neutral species, with its vibrations, and its single points in four functionals and with spin–orbit coupling, and its ions at that structure, its Hartree–Fock orbitals and its dipole in small fields, in PySCF (3 atoms): 97 s on 4 vCPUs (AMD EPYC).", "ωB97X-D3(BJ) single points of a neutral and its cation, with the neutral's Hartree–Fock orbitals and G0W0 levels, in PySCF (3 atoms): 22 s on 4 vCPUs (AMD EPYC)."]}